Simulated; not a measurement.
{"formula": "LaZnSn", "space_group": "P6_3/mmc", "property": "Bader charges", "method": {"name": "r²SCAN, with Bader's analysis of the density", "program": "our DFT code", "known_error": "In our tests on over 100 crystals, our DFT code's and VASP's mean charges of an element differed by 0.01 e in the median, and by about 0.3 e at most, in perchlorates, where our DFT code's match a calculation with all the electrons."}, "notes": ["A Bader charge is not an oxidation state: in a salt it's usually smaller, and in an alloy it also counts how the atoms share the space.", "Our own script averages the atoms' charges, and gives any maximum of the density on a bond between two like atoms of a non-metal or metalloid to those atoms.", "Electrons between the atoms, as in an electride, count as an atom's unless the density has a maximum there.", "The values leave out spin–orbit coupling.", "The remaining notes are on the crystal's structure and ground state.", "A crystal with this formula and space group has been made, but this one began from another, predicted structure, and needn't have the same arrangement of atoms."], "values": {"mean_charges_e": {"La": 1.46, "Zn": -0.45, "Sn": -1.01}, "mean_basin_volumes_Å3": {"La": 25.1, "Zn": 21.4, "Sn": 32.6}}, "structure": {"cell": {"a": 4.504, "c": 9.016}, "sites": [["La", "2a", 0, 0, 0], ["Zn", "2c", "1/3", "2/3", 0.25], ["Sn", "2d", "1/3", "2/3", 0.75]], "relaxed_in": "r²SCAN", "starting_structure": "a calculated one from the Alexandria database"}, "ground_state": {"method": "r²SCAN", "program": "our DFT code", "energy_above_hull_meV_per_atom": 45, "magnetic_order": "none"}, "notes_on_the_results": {"notes": ["The remaining notes are on the crystal's structure and ground state.", "The crystal lies 45 meV per atom above another structure of this formula, one from the Materials Project in space group P6_3/mmc too but with its atoms arranged differently."]}, "run_times": {"this_property": ["Our DFT code, r²SCAN single point with Bader charges (6 atoms, 726 k-points): 32 s on 4 vCPUs (Intel Xeon)."]}}